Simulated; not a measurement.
{"material": "amorphous SiO₂/largely crystalline HfO₂ with an oxide layer of 75% Ac and 25% Lu", "family": "dipole layers between amorphous silica and largely crystalline hafnia", "design": {"dopant": "Ac", "codopant": "Lu", "share": 25}, "added_cations_1e14_per_cm2": {"Ac": 5.44, "Lu": 1.81}, "method": "Learned potentials made this structure. NEP89 quenched the two films, and PET-MAD relaxed them, and then, with every mass set to 25 u, melted the middle of the stack at 5000 K, held it at 3200 K for 4.5 ps, cooled it to 1400 K in 9 ps and then to 100 K, and relaxed it. r²SCAN at 500 eV (PAW, Γ point, dipole correction) then relaxed it for up to 12 steps, towards 0.12 eV/Å. Atoms tagged 0 stayed where the potentials put them, and those tagged 2 moved as one body. The undoped stacks' and crystalline oxides' values were calculated beforehand in the DFT code, with the same PAW files. A threshold shift is the vacuum step of a blank, which is the same stack with a layer of HfO₂, less this stack's.", "check_against_measurements": "This method missed its check: for six elements, differences between mean shifts were 0.32 V off, where 0.25 was allowed and predicting no change gives 0.44. That supports a large change's direction, and not its size. The other quantities are unchecked. No measured shift was compared for Ac. No measured shift was compared for Lu.", "limits": "There is no silicon channel, gate metal or fixed charge, and the layer was put at the interface by hand. The potentials have no explicit long-range electrostatics. PET-MAD's energies favour large dipoles more than r²SCAN's do, so it probably exaggerates differences between layers. The slab's free faces can set its gap. The melt's height is fixed by an assumed volume for each oxide, which the added thickness mostly repeats.", "note": "This is one small glass. Its step scatters from glass to glass by 0.6 to 1.2 V, depending on the layer, so only the mean of many is a prediction. A state's shares are as the DFT code divides it among the atoms, and another division would give other shares.", "zero_of_the_shifts": "The blank only adds HfO₂ to HfO₂, which should shift nothing, yet its vacuum step lies 0.26 ± 0.05 V from that of the stack with no layer, for an unknown cause. So the zero of these shifts is unsure by about that much, and those from the blank were mostly more negative than the measured ones.", "threshold_shift_of_all_cells_V": {"mean": -0.499, "standard_error": 0.071, "cells": 128, "mean_from_the_stack_with_no_layer": -0.234}, "r2SCAN": {"vacuum_step_hafnia_less_silica_eV": -0.484, "slab_gap_eV": 4.089, "highest_filled_state_shares": {"Si": 0.02, "O": 0.95, "Hf": 0.01, "Lu": 0.0, "Ac": 0.01}, "lowest_empty_state_shares": {"Si": 0.0, "O": 0.43, "Hf": 0.56, "Lu": 0.0, "Ac": 0.01}, "threshold_shift_V": -1.658, "largest_force_left_eV_per_angstrom": 0.118, "dopants": {"Ac": {"effective_coordination_number": 5.51, "oxygen_bond_angstrom": 2.54, "share_of_its_oxygens_on_Si": 0.59, "share_of_its_oxygens_on_Hf": 0.45}, "Lu": {"effective_coordination_number": 5.12, "oxygen_bond_angstrom": 2.184, "share_of_its_oxygens_on_Si": 0.09, "share_of_its_oxygens_on_Hf": 0.91}}, "Si_O_Si_bridges": 41, "oxygens_on_one_Si": 13, "O_O_bonds": 0}, "structure_from_the_learned_potentials": {"cell_angstrom": [10.5, 10.5, 30.0], "elements": "Si Si O O O Si O Si Si O O Si O O Si O O O O O O Si O O Si Si Si Si O O O Si O O O O Si O Si O O O O O Si O O O Si O O Si O Si O O Si O O O Si O Si O O O O O Si O Si O Hf O Hf O O O O O O O O O Hf Hf Hf Hf O O O O O O O Hf Hf Hf O O O O O Hf Hf O O O O Hf O Hf O O O Hf O Hf Hf O Hf O O Hf O O O O Hf Hf Hf O Hf O O O O O Hf O Hf O O O Lu O Ac O O O Ac Ac Ac O O O O O O Lu Ac Ac O O", "tags": "11010011101110000100101101000010011000100000001101111100010111110011101111111111112121212122211211222122222122221212212212121221212111212111122211111111111111111111", "positions_angstrom": [[9.246, 2.838, 12.27], [5.748, 7.52, 9.756], [6.332, 1.3, 5.447], [0.34, 7.182, 11.831], [5.314, 8.679, 8.654], [4.929, 1.329, 6.3], [2.778, 6.776, 12.853], [7.678, 4.125, 10.783], [2.612, 10.151, 10.842], [9.841, 3.925, 7.174], [6.385, 4.772, 11.34], [6.178, 7.956, 14.889], [2.931, 0.473, 12.266], [1.359, 10.039, 5.693], [8.41, 9.022, 7.641], [3.289, 8.158, 5.874], [5.456, 6.79, 6.67], [9.06, 4.355, 11.679], [3.045, 9.826, 7.886], [9.927, 9.384, 7.212], [4.534, 6.576, 10.281], [8.284, 3.799, 7.635], [2.541, 2.701, 10.991], [4.907, 8.741, 14.351], [10.483, 0.13, 6.338], [9.991, 7.949, 13.021], [7.74, 1.018, 6.221], [6.879, 6.454, 7.364], [4.402, 2.863, 6.38], [0.426, 1.409, 7.209], [1.429, 0.509, 10.137], [3.821, 6.833, 6.653], [3.861, 0.31, 5.61], [9.123, 2.609, 13.813], [10.489, 2.072, 11.609], [8.003, 7.577, 7.036], [0.567, 2.962, 7.6], [3.082, 6.84, 8.131], [1.124, 2.086, 10.445], [7.867, 2.301, 7.208], [8.279, 9.181, 9.233], [9.19, 0.723, 5.467], [6.716, 6.516, 8.984], [3.444, 5.372, 6.026], [4.472, 10.071, 8.66], [1.948, 3.514, 7.026], [5.074, 1.972, 11.532], [4.059, 10.406, 10.161], [2.856, 9.693, 6.256], [9.543, 6.802, 14.085], [7.704, 2.453, 11.515], [3.41, 5.835, 9.333], [6.563, 8.109, 11.0], [6.507, 1.306, 11.904], [8.104, 3.951, 9.227], [0.556, 2.949, 9.218], [3.469, 4.04, 6.976], [0.425, 9.025, 13.866], [7.447, 10.14, 7.003], [7.598, 8.718, 15.084], [6.119, 1.742, 14.851], [2.338, 8.599, 11.005], [1.913, 7.078, 11.552], [6.075, 3.308, 14.49], [3.98, 4.497, 8.481], [5.157, 0.792, 7.834], [2.171, 5.883, 10.391], [7.094, 0.083, 11.064], [3.532, 2.036, 12.113], [7.414, 4.981, 6.94], [7.829, 9.138, 10.837], [8.881, 8.787, 12.021], [0.684, 7.055, 20.413], [9.925, 5.558, 19.978], [7.532, 9.219, 20.108], [2.616, 2.663, 20.743], [7.273, 9.711, 18.098], [5.835, 5.466, 20.147], [7.696, 7.4, 19.02], [4.766, 1.224, 15.708], [5.862, 2.773, 20.84], [4.588, 2.11, 18.531], [2.439, 9.605, 24.545], [5.928, 8.025, 20.922], [2.437, 2.921, 23.019], [9.735, 4.292, 18.137], [5.936, 8.17, 23.025], [2.759, 8.998, 18.691], [4.187, 6.766, 22.539], [3.849, 4.484, 18.362], [9.438, 9.601, 24.55], [7.686, 9.288, 22.732], [2.436, 1.545, 24.492], [9.293, 7.96, 20.925], [8.96, 0.208, 20.17], [4.189, 0.255, 24.117], [5.934, 0.684, 17.609], [7.718, 1.846, 20.428], [2.437, 6.795, 24.494], [0.687, 9.288, 22.729], [0.69, 6.767, 22.538], [2.338, 5.652, 20.496], [0.687, 4.038, 22.726], [5.937, 2.922, 23.019], [7.688, 0.254, 24.118], [2.435, 4.353, 24.546], [7.686, 6.768, 22.539], [1.508, 1.224, 15.468], [4.186, 1.517, 22.535], [7.688, 5.505, 24.118], [0.69, 1.516, 22.534], [9.437, 2.92, 23.019], [9.431, 2.71, 20.974], [5.938, 4.349, 24.548], [6.206, 0.256, 20.425], [4.187, 5.505, 24.12], [7.688, 1.516, 22.535], [4.279, 6.726, 20.471], [0.688, 5.504, 24.117], [9.438, 6.792, 24.492], [2.171, 4.107, 19.338], [4.188, 4.039, 22.731], [2.474, 8.821, 16.69], [9.437, 8.171, 23.023], [4.465, 10.135, 18.559], [4.19, 9.291, 22.728], [9.437, 1.54, 24.488], [0.577, 2.828, 18.852], [2.438, 8.171, 23.022], [4.198, 1.115, 20.269], [0.688, 0.255, 24.115], [1.124, 5.052, 17.725], [5.888, 3.806, 18.845], [7.112, 2.054, 18.481], [5.937, 9.599, 24.553], [7.917, 4.287, 19.318], [9.438, 4.351, 24.546], [9.732, 9.021, 16.687], [7.917, 6.046, 20.415], [6.18, 4.644, 17.07], [8.036, 8.076, 17.039], [5.938, 1.539, 24.486], [7.688, 4.039, 22.729], [5.934, 6.79, 24.494], [0.509, 1.284, 20.378], [3.502, 5.24, 15.367], [2.824, 9.804, 14.587], [2.356, 0.188, 19.873], [6.44, 0.92, 13.46], [0.948, 7.97, 18.705], [8.048, 4.788, 15.038], [9.671, 0.76, 15.555], [0.702, 7.15, 16.232], [6.023, 7.568, 16.513], [7.201, 1.207, 15.932], [9.028, 6.152, 16.958], [2.579, 8.115, 20.84], [9.366, 3.296, 16.514], [6.302, 6.461, 14.204], [4.61, 6.059, 16.956], [2.971, 3.011, 15.974], [4.599, 5.247, 13.073], [3.445, 2.834, 13.483], [3.931, 7.331, 18.622]]}, "structure_after_r2SCAN": {"cell_angstrom": [10.5, 10.5, 30.0], "elements": "Si Si O O O Si O Si Si O O Si O O Si O O O O O O Si O O Si Si Si Si O O O Si O O O O Si O Si O O O O O Si O O O Si O O Si O Si O O Si O O O Si O Si O O O O O Si O Si O Hf O Hf O O O O O O O O O Hf Hf Hf Hf O O O O O O O Hf Hf Hf O O O O O Hf Hf O O O O Hf O Hf O O O Hf O Hf Hf O Hf O O Hf O O O O Hf Hf Hf O Hf O O O O O Hf O Hf O O O Lu O Ac O O O Ac Ac Ac O O O O O O Lu Ac Ac O O", "tags": "11010011101110000100101101000010011000100000001101111100010111110011101111111111112121212122211211222122222122221212212212121221212111212111122211111111111111111111", "positions_angstrom": [[9.27, 2.862, 12.216], [5.758, 7.529, 9.76], [6.332, 1.3, 5.447], [0.328, 7.292, 11.7], [5.314, 8.679, 8.654], [4.929, 1.329, 6.3], [2.721, 6.88, 12.881], [7.689, 4.154, 10.775], [2.641, 10.194, 10.835], [9.841, 3.925, 7.174], [6.392, 4.816, 11.288], [6.418, 8.044, 14.732], [2.966, 0.566, 12.221], [1.359, 10.039, 5.693], [8.41, 9.022, 7.641], [3.289, 8.158, 5.874], [5.456, 6.79, 6.67], [9.08, 4.386, 11.65], [3.045, 9.826, 7.886], [9.927, 9.384, 7.212], [4.54, 6.593, 10.273], [8.284, 3.799, 7.635], [2.56, 2.747, 10.912], [5.145, 8.776, 14.123], [10.483, 0.13, 6.338], [10.04, 8.043, 12.955], [7.74, 1.018, 6.221], [6.879, 6.454, 7.364], [4.402, 2.863, 6.38], [0.426, 1.409, 7.209], [1.452, 0.52, 10.104], [3.821, 6.833, 6.653], [3.861, 0.31, 5.61], [9.148, 2.617, 13.749], [10.508, 2.073, 11.58], [8.003, 7.577, 7.036], [0.567, 2.962, 7.6], [3.082, 6.84, 8.131], [1.147, 2.09, 10.43], [7.867, 2.301, 7.208], [8.279, 9.181, 9.233], [9.19, 0.723, 5.467], [6.716, 6.516, 8.984], [3.444, 5.372, 6.026], [4.472, 10.071, 8.66], [1.948, 3.514, 7.026], [5.098, 2.035, 11.423], [4.087, 10.441, 10.148], [2.856, 9.693, 6.256], [9.697, 6.863, 14.014], [7.73, 2.483, 11.447], [3.413, 5.843, 9.343], [6.563, 8.136, 10.996], [6.514, 1.352, 11.816], [8.104, 3.951, 9.227], [0.556, 2.949, 9.218], [3.469, 4.04, 6.976], [0.468, 9.164, 13.724], [7.447, 10.14, 7.003], [7.834, 8.826, 14.923], [6.218, 1.818, 14.753], [2.406, 8.637, 10.97], [1.913, 7.142, 11.539], [6.147, 3.38, 14.402], [3.98, 4.497, 8.481], [5.157, 0.792, 7.834], [2.186, 5.912, 10.406], [7.077, 0.125, 10.965], [3.571, 2.123, 12.039], [7.414, 4.981, 6.94], [7.817, 9.175, 10.828], [8.874, 8.861, 11.999], [0.937, 7.194, 20.257], [10.192, 5.683, 19.857], [7.782, 9.351, 19.92], [2.887, 2.802, 20.615], [7.526, 9.814, 17.925], [6.149, 5.583, 20.075], [7.953, 7.506, 18.879], [4.902, 1.259, 15.617], [6.129, 2.904, 20.696], [4.82, 2.267, 18.383], [2.708, 9.75, 24.38], [6.191, 8.158, 20.769], [2.706, 3.066, 22.855], [9.986, 4.389, 18.005], [6.205, 8.315, 22.86], [3.018, 9.093, 18.56], [4.456, 6.912, 22.374], [4.155, 4.717, 18.395], [9.707, 9.746, 24.385], [7.955, 9.434, 22.568], [2.705, 1.69, 24.327], [9.562, 8.11, 20.767], [9.216, 0.35, 19.985], [4.458, 0.401, 23.952], [6.176, 0.791, 17.484], [7.979, 1.991, 20.254], [2.706, 6.941, 24.33], [0.956, 9.434, 22.564], [0.959, 6.913, 22.373], [2.577, 5.791, 20.396], [0.956, 4.184, 22.562], [6.206, 3.067, 22.855], [7.957, 0.4, 23.953], [2.704, 4.499, 24.381], [7.954, 6.914, 22.374], [1.689, 1.202, 15.343], [4.455, 1.663, 22.371], [7.956, 5.65, 23.953], [0.958, 1.662, 22.369], [9.706, 3.066, 22.854], [9.696, 2.851, 20.813], [6.207, 4.495, 24.384], [6.471, 0.399, 20.233], [4.456, 5.65, 23.955], [7.957, 1.662, 22.37], [4.557, 6.793, 20.322], [0.957, 5.65, 23.952], [9.707, 6.937, 24.327], [2.424, 4.257, 19.228], [4.456, 4.184, 22.566], [2.809, 8.784, 16.569], [9.706, 8.316, 22.859], [4.701, 10.27, 18.45], [4.459, 9.436, 22.563], [9.706, 1.686, 24.323], [0.878, 2.932, 18.707], [2.707, 8.317, 22.857], [4.437, 1.255, 20.099], [0.957, 0.401, 23.951], [1.397, 5.161, 17.62], [6.153, 3.956, 18.708], [7.347, 2.194, 18.324], [6.206, 9.744, 24.389], [8.182, 4.397, 19.188], [9.707, 4.497, 24.382], [9.959, 9.024, 16.577], [8.197, 6.17, 20.281], [6.406, 4.816, 16.948], [8.265, 8.112, 16.893], [6.207, 1.684, 24.322], [7.957, 4.184, 22.565], [6.203, 6.936, 24.33], [0.753, 1.396, 20.204], [3.578, 5.358, 15.354], [3.045, 9.809, 14.473], [2.594, 0.328, 19.705], [6.465, 0.97, 13.362], [1.212, 8.076, 18.554], [8.205, 4.803, 14.966], [9.817, 0.648, 15.33], [0.967, 7.144, 16.062], [6.23, 7.713, 16.366], [7.358, 1.309, 15.787], [9.271, 6.195, 16.869], [2.846, 8.254, 20.687], [9.628, 3.377, 16.415], [6.51, 6.515, 14.124], [4.796, 6.209, 16.834], [3.047, 3.014, 15.908], [4.662, 5.383, 13.085], [3.507, 2.967, 13.375], [4.26, 7.492, 18.523]]}, "run_times": ["melt and quench of 2 cells with the learned potential PET-MAD, 64 runs (164 atoms): 3,224 to 7,169 s each on 4 vCPUs (AMD EPYC, Intel Xeon).", "r²SCAN relaxation, 128 runs (164 atoms): 343 to 2,541 s each on 16 vCPUs (AMD EPYC, Intel Xeon).", "HSE06 single point, 4 runs (164 atoms): 760 to 2,092 s each on 16 vCPUs (AMD EPYC, Intel Xeon)."]}